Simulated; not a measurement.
{"formula": "BaPbSi2O6", "space_group": "Cmcm", "property": "band gap under pressure", "method": {"name": "r²SCAN, from cells of slightly less and more volume with the shape and atoms relaxed, at 0 K", "program": "dft", "known_error": "In our tests of r²SCAN on nine mostly stiff crystals without moments, the gap's dE/d ln V was on average 1.0 eV from the measured one and its dE/dP 7 meV per GPa, though a soft crystal's error per GPa can be many times that."}, "notes": ["The slopes leave out spin–orbit coupling, which can change them.", "The remaining notes are on the crystal's structure and ground state.", "The gap in r²SCAN is typically 20 to 30% too narrow, by our tests.", "With spin–orbit coupling a gap in r²SCAN is usually too narrow, so it needn't be nearer the real one than the gap without."], "structure": {"cell": {"a": 5.527, "b": 15.481, "c": 7.326}, "sites": [["Ba", "4c", 0, 0.281, 0.25], ["Pb", "4c", 0, 0.5743, 0.25], ["Si", "8f", 0, 0.1043, 0.5298], ["O", "4a", 0, 0, 0], ["O", "4c", 0, 0.876, 0.25], ["O", "16h", 0.2422, 0.1476, 0.0504]], "relaxed_in": "r²SCAN", "starting_structure": "a measured one from the Crystallography Open Database"}, "values": {"gap_slope_with_pressure_meV_per_GPa": 55.7, "gap_slope_with_log_volume_eV": -3.72, "least_direct_gap_slope_with_log_volume_eV": -3.64, "hydrostatic_bulk_modulus_GPa": 66.7}, "ground_state": {"method": "r²SCAN", "program": "dft", "energy_above_hull_meV_per_atom": 0, "band_gap_eV": 4.41, "band_gap_with_spin_orbit_eV": 4.21, "magnetic_order": "none"}, "notes_on_the_results": {"notes": ["With 2% less and more volume (steps of 0.02 in ln V), and the shape and atoms relaxed, the pressure changes by +1.39 and −1.28 GPa, which is a bulk modulus of 66.7 GPa. Each 1% of volume changes a by 0.32%, b by 0.44% and c by 0.24%.", "The r²SCAN gap changes by +72 meV when squeezed and by −77 meV when stretched, so dE/d ln V is −3.72 eV and dE/dP is 55.7 meV per GPa.", "The least direct gap changes by +69 meV when squeezed and by −76 meV when stretched, so its dE/d ln V is −3.64 eV and its dE/dP is 54.5 meV per GPa."]}, "run_times": {"this_property": ["r²SCAN relaxation in a fixed cell, 6 runs (20 atoms, 144 k-points): from 11 s (1 step) to 33 s (6 steps) on 16 vCPUs (AMD EPYC), summing to 2.1 min.", "r²SCAN single point with band energies, 3 runs (20 atoms, 36 k-points, bands at 39 k-points): 9 to 12 s each on 16 vCPUs (AMD EPYC), summing to 31 s.", "Together these used 41 vCPU-minutes."]}}